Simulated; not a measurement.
{"formula": "Sr2Zn2As3", "space_group": "C2/m", "property": "point defect", "of": {"defect": "Sr vacancy", "site": ["Sr", "4i", 0.2337, 0, 0.8369]}, "method": {"name": "r²SCAN supercell at one k-point, searched from several starting structures in PBEsol, corrected for its size, and set against HSE06's band edges", "program": "VASP 6.6.1, with our DFT code for the band edges and the permittivity, and pydefect 0.10.1 for the correction", "known_error": "This sort of defect wasn't checked systematically, but donors' levels deeper than 0.1 eV were 0.4 eV from measured ones on average, and anion vacancies' 0.6 eV; formation energies were 0.5 eV off for Schottky and Frenkel pairs, nearly all in halides, and a like calculation of neutral oxygen vacancies was 0.8 eV off."}, "notes": ["Two or more of the vacancy's holes can bond the anions around it in many ways, and the search began from few of those. In our tests on cations' vacancies a wider one lowered some states by over 1 eV, and changed the stable charges of 25 of 38, mostly by adding a positive one low in the gap. So at the charges that hold that many holes the energy may be too high, and a stable charge or a level may be missing or wrong. Whether a charge more positive than −1 is stable isn't known, since that turns on an energy that this method can't give."], "caution": "Some of these results are doubtful; see the notes after them.", "values": {"host_band_gap_eV": 0.65, "stable_charges": [-1, -2], "further_charges_may_be_stable": true, "transition_levels": [{"charges": "-1/-2", "above_valence_band_eV": null, "below_conduction_band_eV": null}], "formation_energy_with_fermi_level_at_valence_band_top_eV": {"-1": null, "-2": 1.63}, "formation_energy_with_fermi_level_in_mid_gap_eV": 0.98, "growth_for_these_energies": {"favours_the_defect": "most", "chemical_potentials_from_elements_at_0_K_eV": {"Sr": -2.34}, "in_equilibrium_with": ["solid Sr₃As₄ from the Materials Project", "solid SrZn₂As₂ from the Materials Project"]}, "opposite_growth": {"chemical_potentials_from_elements_at_0_K_eV": {"Sr": -2.26}, "in_equilibrium_with": ["solid Sr₂ZnAs₂ (structure by analogy)", "solid SrZn₂As₂ from the Materials Project"], "adds_to_formation_energy_eV": 0.08}}, "structure": {"cell": {"a": 16.28, "b": 4.28, "c": 11.967, "beta": 126.31}, "sites": [["Sr", "4i", 0.1069, 0, 0.4505], ["Sr", "4i", 0.2337, 0, 0.8369], ["Zn", "4i", 0.0879, 0, 0.1493], ["Zn", "4i", 0.4618, 0, 0.187], ["As", "4i", 0.109, 0, 0.9563], ["As", "4i", 0.3498, 0, 0.7059], ["As", "4i", 0.4252, 0, 0.3751]], "relaxed_in": "r²SCAN", "starting_structure": "a measured one from the Crystallography Open Database"}, "ground_state": {"method": "r²SCAN", "program": "our DFT code", "energy_above_hull_meV_per_atom": 0, "magnetic_order": "none"}, "notes_on_the_results": {"notes": ["Charges from +2 to −2 were calculated, in a supercell of 56 atoms whose images lie 10.4 Å apart. There, at one mean-value k-point, away from Γ, VASP relaxed eleven defect structures with PBEsol, and then, with r²SCAN, the best at each charge that the defect held. A relaxation stops, often at its first step in the second functional, once it is predicted to gain under 4 meV more in the first or 8 meV in the second, and that gain is counted. One that runs out of steps may have up to 50 meV left. The size correction (after Kumagai and Oba) uses a static permittivity of 16.5 to 18.8 by axis, from our DFT code's perturbation theory with r²SCAN. That functional gives this crystal a direct gap of only 0.40 eV, so the permittivity is a rough one, from a coarse k-mesh that avoids the points of high symmetry. Of two sites it is on the one that is lowest at a charge of 0, by 0.32 eV in PBEsol. Its other charges were started only there, and on another site its levels may differ.", "Aligned by the mean electrostatic potential, HSE06's valence-band top lies 0.21 eV below r²SCAN's, and its conduction-band bottom 0.11 eV above r²SCAN's, whose gap is 0.33 eV with the supercell's settings. Unless it is said below, a deep level stays put while those edges move, so its depth changes by that edge's shift.", "The level (−1/−2) isn't settled: at a charge of −1, its hole might trap itself in so polar a crystal, and no distortion that would trap it was calculated. It isn't known whether the defect can turn positive.", "At a charge of −2, its 6 nearest As (at first 3.09 to 3.15 Å away) move by under 0.05 Å on average, and its 5 nearest Zn (at first 3.53 to 3.70 Å away) move about 0.05 Å inwards.", "These further numbers aren't settled. A state at a charge of −1 isn't counted, since a carrier might trap itself more deeply. If it is counted, then by r²SCAN's own states, at 0, −1 and −2, (0/−1) lies 0.15 eV inside the valence band, and (−1/−2) lies 0.07 eV above the valence-band top. A carrier in a wide orbital is counted from its band edge there, and moves with it from r²SCAN to HSE06. The energy of so spread a hole depends on the cell. At its one k-point, the perfect crystal's highest filled level lies 0.29 eV below the valence-band top.", "These numbers aren't settled, and are only for information. With the Fermi level at the valence-band top, the formation energy came out at 1.55 eV or less at a charge of 0 and 1.56 eV or less at −1. A bound isn't a run's energy, but that of the next charge with a weakly bound carrier added.", "The remaining notes are on the crystal's structure and ground state.", "In r²SCAN, a gap as narrow as this crystal's is often half the real one, or less."]}, "run_times": {"this_property": ["Our DFT code, r²SCAN single point (14 atoms, 36 k-points): 15 s on 4 vCPUs (AMD EPYC).", "Our DFT code, HSE06 single point with band energies (14 atoms, 54 k-points, bands at 6 k-points): 5.1 min on 16 vCPUs (AMD EPYC).", "Our DFT code, r²SCAN single point with band energies (14 atoms, 81 k-points, bands at 4 k-points): 19 s on 4 vCPUs (AMD EPYC).", "Our DFT code, r²SCAN DFPT permittivity and Born charges with their ground state (14 atoms, 30 k-points): 3.9 min on 16 vCPUs (AMD EPYC).", "Our DFT code, r²SCAN DFPT Γ-point phonons with their ground state (14 atoms, 30 k-points): 14 min on 16 vCPUs (AMD EPYC).", "pydefect, finite-size charge corrections, 10 runs: 2 to 3 s each on 4 vCPUs (AMD EPYC), summing to 23 s.", "Its runs, timed or not, include those on the perfect crystal, and any on an element, but not those behind its hull of competing phases."]}}